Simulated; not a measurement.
{"formula": "Nb2O5", "space_group": "P2_1/m", "property": "relaxed structure and formation energy", "method": {"name": "r²SCAN+rVV10", "program": "dft", "known_error": "On layered crystals in our tests, it missed measured formation enthalpies by 0.08 eV per atom and volumes by 1.9% on average. Its competing phases and elements may have used any of our builds. Put on one zero, their energies agreed within 0.13 meV per atom in nine of ten, but about one magnetic run in fifty ended in another state."}, "notes": ["The hull is built from a list of measured and predicted phases of these elements, in the same method. Most of those were relaxed by a learned potential and then loosely by DFT, which in a few left the potential's cell as it was.", "In our tests the cohesive energies of 22 transition metals missed by 0.4 eV per atom on average, and a compound carries its elements' errors in proportion.", "A label such as Nb1 counts that element's sites, in the structure's order.", "The formation energy is relative to bcc Nb and O₂ molecules.", "In a wide-gap oxide of Ti, V, Nb, Ta, Mo or W, the gap in r²SCAN+rVV10 is typically 0 to 15% below the measured edge of absorption, by our tests."], "caution": "Some of these results are doubtful; see the notes after them.", "structure": {"cell": {"a": 6.658, "b": 3.792, "c": 6.843, "beta": 90.36}, "sites": [["Nb", "2e", 0.1984, 0.25, 0.106], ["Nb", "2e", 0.734, 0.25, 0.3088], ["O", "2e", 0.0327, 0.25, 0.3223], ["O", "2e", 0.251, 0.25, 0.7914], ["O", "2e", 0.459, 0.25, 0.1729], ["O", "2e", 0.6712, 0.25, 0.5511], ["O", "2e", 0.8585, 0.25, 0.9682]], "relaxed_in": "r²SCAN+rVV10", "before_relaxation": {"source": "a calculated one from the Materials Project", "space_group": "P2_1/m", "cell": {"a": 6.803, "b": 3.857, "c": 7.826, "beta": 90.12}, "sites": [["Nb", "2e", 0.1948, 0.25, 0.0939], ["Nb", "2e", 0.7319, 0.25, 0.2767], ["O", "2e", 0.0305, 0.25, 0.2845], ["O", "2e", 0.2556, 0.25, 0.8128], ["O", "2e", 0.4462, 0.25, 0.1744], ["O", "2e", 0.682, 0.25, 0.4936], ["O", "2e", 0.856, 0.25, 0.9688]]}}, "values": {"formation_energy_eV_per_atom": -2.863, "energy_above_hull_meV_per_atom": 68, "cohesive_energy_eV_per_atom": 6.83, "band_gap_eV": 3.05, "gap_is_direct": false, "least_direct_gap_eV": 3.27, "density_g_per_cm3": 5.11, "volume_Å3_per_atom": 12.34, "magnetic_order": "none", "dimensions_of_bonding": 2, "is_polar": false, "nearest_neighbours_Å": {"Nb–O": 1.71}, "neighbours": {"Nb1": "6 O (5 at 1.79 to 2.18 and 1 at 2.45 Å) [NbO₆ octahedron, uneven bonds, angles 74 to 112°; 2 more O at 3.14 Å]", "Nb2": "6 O (1 at 1.71, 4 at 1.99 to 2.05 and 1 at 2.48 Å) [NbO₆ octahedron, uneven bonds, angles 70 to 110°]", "O1": "2 Nb at 1.85 and 1.99 Å (124° apart)", "O2": "3 Nb (2 at 2.02 and 1 at 2.18 Å)", "O3": "2 Nb at 1.79 and 2.05 Å (168° apart)", "O4": "1 Nb at 1.71 Å", "O5": "4 Nb (2 at 2.00, 1 at 2.45 and 1 at 2.48 Å, the nearest two 143° apart)"}, "shortest_distances_of_other_pairs_Å": {"Nb–Nb": 3.4}, "lowest_mixture_of_other_formulas": [{"formula": "Nb12O29", "space_group": "C2/m", "share_of_atoms": 0.976, "formation_energy_eV_per_atom": -2.903, "structure_is_from": "the Materials Project"}, {"formula": "O2", "space_group": "C2/m", "share_of_atoms": 0.024, "formation_energy_eV_per_atom": -0.068, "structure_is_from": "the Materials Project"}], "energy_above_that_mixture_meV_per_atom": -28}, "measured": ["Measured on Nb2O5 (phase not stated): band gap 3.4 eV (approximate).", "Measured on Nb2O5 (orthorhombic, Pbam): band gap 3.5 eV.", "Measured on Nb2O5 (phase not stated): band gap 3.4 eV (n-type).", "Measured on Nb2O5 (phase not stated): cohesive energy 6.79 eV per atom.", "Measured on Nb2O5 (phase not stated): cohesive energy 6.85 eV per atom (atomization enthalpy at 298 K, from measured heats, thermochemical cycle).", "Measured on Nb2O5 (phase not stated): density 4.47 g/cm³ (given as specific gravity).", "Measured on Nb2O5 (phase not stated): density 4.7 g/cm³.", "Measured on Nb2O5 (phase not stated): formation enthalpy -1900.8 kJ/mol (298 K).", "Measured on Nb2O5 (phase not stated): formation enthalpy -463.2 kcal/mol (298 K).", "Measured on Nb2O5 (phase not stated): formation enthalpy -1905 kJ/mol (298 K).", "Measured on Nb2O5 (C2/c): volume 11.91 Å³/atom (diffraction)."], "notes_on_the_results": {"notes": ["DFT reaches this structure both by itself and after a learned potential has taken the relaxation's first steps. No distortion of lower symmetry was looked for, except any that an order of spins or orbitals brings, so the crystal may be unstable against one.", "The crystal's relaxation moved far from the starting structure.", "Through its 6 O, Nb1 shares edges with 5 Nb, and corners with 3 Nb (Nb–O–Nb 143 to 168°). Through its 6 O, Nb2 shares edges with 3 Nb, and corners with 3 Nb (Nb–O–Nb 140 to 168°).", "The strongest bonds, judged by their lengths, form layers, and the shortest contact between those is O–O at 2.82 Å. The longer bonds between the layers, of which the shortest is Nb–O at 3.14 Å, would make it count as three-dimensional if all were about 0.1 Å shorter, so calling it layered says little about how firmly the layers hold.", "The crystal lies 68 meV per atom above another structure of this formula, a measured one (COD 1528678) in space group C2/c. That structure has a formation energy of −2.932 eV per atom and 11.9 Å³ per atom, and is listed with 14 atoms in its primitive cell. On its own mesh of k-points, that structure's gap is 3.1 eV in r²SCAN+rVV10.", "No moments survive from a start with parallel spins.", "The band gap is indirect, from the zone-boundary point k = (0.5, 0, −0.5) to Γ. The least direct gap lies at a point near k = (0.12, 0, −0.33). Here k is in the reciprocal axes of the conventional cell."]}, "run_times": {"relaxation_and_ground_state": ["The learned potential PET-MAD, first guess at the structure, which DFT may not use (14 atoms): 15 s on 4 vCPUs (AMD EPYC).", "r²SCAN+rVV10 single point, 2 runs (14 atoms, 48 k-points, spin-polarised): 11 s each on 4 vCPUs (AMD EPYC).", "r²SCAN+rVV10 relaxation, 4 runs (14 atoms): from 5 s (36 k-points, 2 steps) to 9 s (48 k-points, 9 steps) on 16 vCPUs (AMD EPYC), summing to 29 s.", "r²SCAN+rVV10 single point with band energies, 2 runs (14 atoms, 48 k-points): 7 s (bands at 70 k-points) and 8 s (bands at 113 k-points) on 16 vCPUs (AMD EPYC).", "r²SCAN+rVV10 single point with band energies (14 atoms, 48 k-points, bands at 11 k-points): 9 s on 4 vCPUs (AMD EPYC).", "Together these used 15 vCPU-minutes."]}}